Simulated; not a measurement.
{"formula": "AgI", "space_group": "P6_3mc", "property": "relaxed structure and ground state", "method": {"name": "r²SCAN-L", "program": "VASP 6.6.1", "in_general": "The crystal is relaxed with density functional theory in VASP, a plane-wave PAW code, using r²SCAN-L, a meta-GGA functional that takes the density's Laplacian in place of the orbitals' kinetic energy, with spin. DFT starts from a learned potential's guess (PET-MAD or PET-OMat) where that lies near the starting structure, and from the starting structure too where the guess goes far. A few collinear magnetic orders are tried wherever a moment survives, and the relaxation keeps the starting symmetry unless such an order lowers it. All this is at 0 K, for perfectly ordered crystals, without zero-point energy, spin–orbit coupling, a Hubbard U or long-range dispersion forces. VASP gives the energies, forces and stresses, and our own optimiser moves the atoms and the cell, with the stress corrected for the finite cutoff. With moments it converges badly in VASP at these settings. In our tests on 16 small magnets a tenth of its runs failed, and only four crystals had a result after four or more hours on 16 CPUs. Four elements that it doesn't take here converged in it to energies that seem too low by over 0.1 eV per atom, and a compound could do the same.", "caveats": ["Spin–orbit coupling, which is left out, may narrow this gap. In our tests on 207 iodides, pooled over methods from PBE and r²SCAN to hybrids and G₀W₀, it took 0.2 eV off the gap in the median, and up to 0.5.", "In our tests this functional took one or more elements, which it isn't run on, to energies that seem too low by over 0.1 eV per atom. A compound could do the same."]}, "values": {"volume_Å3_per_atom": 36.12, "density_g_per_cm3": 5.4, "formation_energy_eV_per_atom": -0.281, "band_gap_eV": 1.72, "least_direct_gap_eV": 1.72, "magnetic_order": "none"}, "structure": {"cell": {"a": 4.675, "c": 7.633}, "sites": [["Ag", "2b", "1/3", "2/3", 0], ["I", "2b", "1/3", "2/3", 0.3753]], "relaxed_in": "r²SCAN-L", "starting_structure": "a measured one from the Crystallography Open Database", "before_relaxation": {"space_group": "P6_3mc", "cell": {"a": 4.59, "c": 7.52}, "sites": [["Ag", "2b", "1/3", "2/3", 0], ["I", "2b", "1/3", "2/3", 0.37]]}}, "measured": ["Measured at an unlisted temperature: a = 4.590 Å and c = 7.520 Å (Helmholz, The Journal of Chemical Physics, 1935; COD 1011025). Cells that old were often given in kX units, and so may be 0.2% too short. The relaxed volume is 5.3% larger. In the measured cell, the relaxed fractional coordinates put every atom within 0.02 Å of its measured place."], "notes_on_the_results": {"notes": ["Relaxed AgI: space group P6_3mc, 4 atoms in the primitive cell, 36.12 Å³ per atom, 5.40 g/cm³", "Neighbours: Ag has 4 I (3 at 2.86 and 1 at 2.87 Å) [AgI₄ tetrahedron]. I has 4 Ag (3 at 2.86 and 1 at 2.87 Å).", "Formation energy: −0.281 eV per atom, from fcc Ag (space group Fm-3m) and solid I₂ (space group Cmce).", "Magnetism: no moments survive from a start with parallel spins.", "Band gap (r²SCAN-L): 1.72 eV, direct, at Γ. Spin–orbit coupling, which is left out, may narrow this gap. In our tests on 207 iodides, pooled over methods from PBE and r²SCAN to hybrids and G₀W₀, it took 0.2 eV off the gap in the median, and up to 0.5."]}, "run_times": {"this_calculation": ["The learned potential PET-MAD, first guess at the structure, which DFT may not use (4 atoms): 11 s on 4 vCPUs (AMD EPYC).", "VASP, r²SCAN-L single point (4 atoms, 48 k-points, spin-polarised, light settings): 98 s on 4 vCPUs (AMD EPYC).", "The learned potential PET-OMat, finite-difference Hessian to precondition DFT's relaxation, 2 runs (4 atoms): 8 to 10 s each on 4 vCPUs.", "VASP, r²SCAN-L relaxation, 2 runs (4 atoms): 24 min (196 k-points, 3 steps) and 42 min (48 k-points, 10 steps) on 4 vCPUs (AMD EPYC).", "VASP, r²SCAN-L single point with band energies (4 atoms, 75 k-points, bands at 63 k-points): 4.6 min on 4 vCPUs (AMD EPYC).", "Together these used 4.8 vCPU-hours."]}}